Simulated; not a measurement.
{"conductor": "NiAl (CsCl type)", "boundary": "Σ9 (221)[1-10] symmetric tilt boundary", "disorientation_deg": 38.9, "guest": "P in place of Al", "series": ["The resistance that guests add to the Σ9 (221)[1-10] symmetric tilt boundary of NiAl (CsCl type)", "The resistance that P adds to conductors' grain boundaries"], "method": "Landauer transmission at zero bias between two semi-infinite perfect crystals, from plane-wave PAW DFT in our DFT code, in r²SCAN, PBEsol and LAK (the meta-GGA of Lebeda, Aschebrock and Kümmel), all on one structure. The junction's potential comes from a slab of 103 atoms, with about 15 Å or more of each crystal, k-points that span 38 Å or more, a Gaussian smearing of 0.1 eV and no search for lower electronic states. Each crystal's potential comes from a bulk run of its own. The plane waves fade out smoothly around 480 eV in r²SCAN, 360 eV in PBEsol and 570 eV in LAK. The conductance per area, G, is averaged over the electrons' energies at 300 K, with the atoms at rest, and is summed over 647 inequivalent k-points in r²SCAN, which the program refined. With G₁ and G₂ the perfect crystals' ballistic conductances, the specific resistance is 1/G − (1/G₁ + 1/G₂)/2, a formula that takes the arriving electrons' directions to be randomised. 1 fΩ m² is 10⁻¹⁵ Ω m². Those sizes and methods are of the cell with 4.06 guests per nm². The clean boundary has the same cutoffs, in its own repeat.", "structure_found_by": "The clean boundary is flat, ordered and at 0 K. 5,180 trials on interatomic potentials, ranked by the learned potential PET-MAD, proposed its forms, at the crystal's own composition. r²SCAN relaxed the best in a periodic bicrystal, whose boundaries are about 14 Å apart, and this is the lowest that ended soundly, or the simplest that ties with it. It was then set between two perfect crystals at r²SCAN's lattice, which were held at the offset of that bicrystal's grains, and r²SCAN relaxed the 20 Å between them again, in a slab with about 7 Å or more of each. At 1.35 guests per nm², a learned potential proposed the guest's sites, r²SCAN relaxed 7 of them, and the lowest sound one was taken. Each denser cell starts from that site in a smaller repeat, with no new search, so it needn't be the lowest form at its coverage, and whether it would form wasn't calculated. Every cell was relaxed as a bicrystal with guests at one of its two boundaries, whose grains could part and slide, and then between perfect crystals as the clean one was. The guests are an ordered array, and not a random one. The dilute guest had no moment over 0.1 μB, so no cell has spin.", "tests": "On 15 ordered grain boundaries in 11 conductors, 25 Å of each crystal in the slab changed the resistance by at most 0.5%. Relaxing a region about 10 Å thicker around each of those boundaries changed its resistance by at most 2%. As a second code, SIESTA with TBtrans repeated 200 of our smaller ordered boundaries in PBEsol, on the same structures and by the same formula. Of those, 95 had a guest, and 183 were drawn at random. It gave no result on 2 more. Our DFT code's whole resistance differed from SIESTA's by a median 1.3%, and by at most 20%. In seven null tests, in which the guest was the host's own atom in a shaken supercell, the resistance came within 1.5% of the clean boundary's, and our margin for a real change is twice that. Without the refined run, what the guests add in the main method moved by a median 0.2% of the clean boundary's resistance, and by at most 3%, in 51 cells of 19 cases. A null test at copper's coherent twin was then 3.6% off, so without that run the margin is 7% at a boundary that reflects under a tenth.", "lab_check": "We found no usable measurement of what a known amount of an impurity adds to a boundary's resistance. On elemental metals' clean boundaries this method missed its lab check, as in earlier studies, since real polycrystals resisted up to several times as much.", "doubts": ["Some of these results are doubtful; see the notes after them."], "the_dilute_site": {"about": "In r²SCAN, PBEsol and RPBE, on r²SCAN's structures, scaled to each method's lattice, at a fixed length and at 0 K. A negative energy favours the boundary over the guest's lowest such site in the bulk. In 20 tests, twice the area moved such an energy by about 0.04 eV on average (3 to 6% of the mean size), and by 0.2 eV at most. The lab check above isn't of these energies.", "sort": "in place of Al", "distance_from_the_boundary's_plane_A": 0.18, "segregation_energy_eV": {"r²SCAN": -1.03, "PBEsol": -0.91, "RPBE": -0.93}}, "by_coverage": [{"guests_per_nm2": 1.35, "guests'_spacing_along_their_rows_and_between_those_A": [8.6, 8.6], "doubts": ["Some of these results are doubtful; see the notes after them."], "results": {"r²SCAN": {"specific_resistance_fOhm_m2": 1.05, "conductance_per_fOhm_m2": 0.5014, "perfect_crystal's_ballistic_conductance_per_fOhm_m2": 1.06, "percent_of_channels_reflected": 52.7, "program's_estimate_of_the_k_sum's_error_in_the_conductance_percent": 0.7}, "PBEsol": {"specific_resistance_fOhm_m2": 1.01, "conductance_per_fOhm_m2": 0.5138, "perfect_crystal's_ballistic_conductance_per_fOhm_m2": 1.06, "percent_of_channels_reflected": 51.7, "program's_estimate_of_the_k_sum's_error_in_the_conductance_percent": 0.6}, "LAK": {"specific_resistance_fOhm_m2": 1.11, "conductance_per_fOhm_m2": 0.4878, "perfect_crystal's_ballistic_conductance_per_fOhm_m2": 1.06, "percent_of_channels_reflected": 53.9, "program's_estimate_of_the_k_sum's_error_in_the_conductance_percent": 0.9}}, "clean_boundary's_specific_resistance_fOhm_m2": {"r²SCAN": 1.11, "PBEsol": 1.06, "LAK": 1.18}, "added_resistance_fOhm_m2": {"r²SCAN": -0.06, "PBEsol": -0.06, "LAK": -0.07}, "added_as_percent_of_the_clean": {"r²SCAN": -6, "PBEsol": -5, "LAK": -6}, "agreement": "All 3 methods with a value have it lower the resistance, by 5% to 6%.", "in_r²SCAN": {"guest's_neighbours_within_1.25_times_its_shortest_bonds_A": {"Ni": [2.2, 2.24, 2.24, 2.28, 2.52, 2.52], "Al": [2.55]}, "widening_over_the_clean_boundary_A": -0.03, "grains'_slide_from_the_start_A": 0.08, "largest_change_in_a_distance_under_3.5_A_from_the_start_A": 0.04, "guest's_Bader_charge_e": -0.85}, "notes_on_the_results": {"doubts": ["In r²SCAN and PBEsol and LAK this cell or the clean one lacks the second, refined self-consistent run, so their difference is less sure."]}}, {"guests_per_nm2": 4.06, "guests'_spacing_along_their_rows_and_between_those_A": [4.0, 6.1], "doubts": ["Some of these results are doubtful; see the notes after them."], "results": {"r²SCAN": {"specific_resistance_fOhm_m2": 1.17, "conductance_per_fOhm_m2": 0.4731, "perfect_crystal's_ballistic_conductance_per_fOhm_m2": 1.06, "percent_of_channels_reflected": 55.4, "program's_estimate_of_the_k_sum's_error_in_the_conductance_percent": 0.7}, "PBEsol": {"specific_resistance_fOhm_m2": 1.12, "conductance_per_fOhm_m2": 0.4849, "perfect_crystal's_ballistic_conductance_per_fOhm_m2": 1.06, "percent_of_channels_reflected": 54.4, "program's_estimate_of_the_k_sum's_error_in_the_conductance_percent": 0.7}, "LAK": {"specific_resistance_fOhm_m2": 1.22, "conductance_per_fOhm_m2": 0.4615, "perfect_crystal's_ballistic_conductance_per_fOhm_m2": 1.06, "percent_of_channels_reflected": 56.4, "program's_estimate_of_the_k_sum's_error_in_the_conductance_percent": 0.7}}, "clean_boundary's_specific_resistance_fOhm_m2": {"r²SCAN": 1.11, "PBEsol": 1.06, "LAK": 1.18}, "added_resistance_fOhm_m2": {"r²SCAN": 0.06, "PBEsol": 0.06, "LAK": 0.04}, "added_as_percent_of_the_clean": {"r²SCAN": 5, "PBEsol": 6, "LAK": 4}, "agreement": "All 3 methods with a value have it raise the resistance, by 4% to 6%.", "in_r²SCAN": {"guest's_neighbours_within_1.25_times_its_shortest_bonds_A": {"Ni": [2.17, 2.22, 2.31, 2.31, 2.53, 2.54], "Al": [2.56]}, "widening_over_the_clean_boundary_A": -0.09, "grains'_slide_from_the_start_A": 0.42, "largest_change_in_a_distance_under_3.5_A_from_the_start_A": 0.18, "guest's_Bader_charge_e": -0.89}, "notes_on_the_results": {"doubts": ["From its start at the searched site the grains slid by 0.4 Å, and neighbours' distances changed by up to 0.2 Å. So the boundary has changed its form, and the added resistance includes that.", "In r²SCAN and PBEsol and LAK this cell or the clean one lacks the second, refined self-consistent run, so their difference is less sure."]}}], "the_boundary": {"about": "In r²SCAN, for the clean boundary in the periodic bicrystal. A bond joins unlike atoms within 3.1 Å. An atom is disturbed if its neighbours lie, as a root mean square, over a tenth of the shortest bond from their places in either grain.", "lattice_constants_A": [2.864, 2.864, 2.864], "energy_J_m2": 1.198, "excess_volume_A3_per_A2": 0.5, "repeat's_area_A2": 24.6, "the_boundary's_plane_is": "no mirror or glide plane", "disturbed_atoms_per_nm2": 61.0, "net_bonds_missing_per_nm2": 24.4, "shortest_distances_A": {"bicrystal": {"Al–Al": 2.65, "Al–Ni": 2.34, "Ni–Ni": 2.4}, "bulk": {"Al–Al": 2.86, "Al–Ni": 2.48, "Ni–Ni": 2.86}}}, "structure_at_4.06_guests_per_nm2": {"guest's_place_among_the_atoms_between_counted_from_0": 20, "repeat_in_the_plane_A": [[4.05, 0.0, 0.0], [2.025, 6.075, 0.0]], "lower_crystal": {"fills_the_heights_below_A": 3.8, "vectors_A": [[4.05, 0.0, 0.0], [-2.025, 6.075, 0.0], [0.0, -2.7, 0.9546]], "atoms_A": [["Ni", 2.024, 4.877, 4.516], ["Al", 2.024, 4.202, 6.902]]}, "atoms_between_A": [["Al", 2.023, 0.149, 4.033], ["Ni", 2.023, 4.879, 4.517], ["Al", 4.048, 3.528, 4.996], ["Ni", 2.022, 2.169, 5.46], ["Al", 4.047, 0.833, 5.957], ["Ni", 4.047, 5.567, 6.417], ["Al", 2.021, 4.204, 6.891], ["Ni", 4.046, 2.861, 7.387], ["Al", 2.02, 1.516, 7.856], ["Ni", 4.045, 0.148, 8.359], ["Al", 4.045, 4.872, 8.771], ["Ni", 2.019, 3.568, 9.292], ["Al", 4.044, 2.137, 9.78], ["Ni", 2.019, 0.751, 10.154], ["Al", 2.018, 5.614, 10.92], ["Ni", 4.043, 4.166, 11.076], ["Al", 2.018, 2.814, 11.564], ["Ni", 4.043, 1.853, 12.453], ["Ni", 2.018, 0.23, 12.563], ["Al", 4.042, 4.036, 13.534], ["P", 2.018, 6.055, 13.642], ["Al", 2.017, 2.128, 14.141], ["Ni", 2.016, 4.372, 15.006], ["Ni", 4.04, 5.962, 15.161], ["Al", 4.041, 0.926, 16.023], ["Ni", 2.016, 2.279, 16.499], ["Al", 4.041, 3.744, 16.564], ["Ni", 2.015, 4.93, 17.406], ["Al", 2.015, 0.24, 17.784], ["Ni", 4.04, 1.694, 18.279], ["Al", 2.015, 2.989, 18.797], ["Ni", 4.04, 4.334, 19.216], ["Al", 2.015, 5.707, 19.702], ["Ni", 2.014, 0.975, 20.181], ["Al", 4.039, 2.32, 20.674], ["Ni", 2.014, 3.686, 21.153], ["Al", 4.039, 5.027, 21.61], ["Ni", 4.039, 0.289, 22.103], ["Al", 2.014, 1.647, 22.57], ["Ni", 4.038, 3.0, 23.046], ["Al", 2.013, 4.346, 23.535]], "upper_crystal": {"fills_the_heights_above_A": 23.766, "vectors_A": [[-4.05, 0.0, 0.0], [2.025, -6.075, 0.0], [0.0, 2.7, 0.9546]], "atoms_A": [["Ni", 4.038, 1.649, 18.277], ["Al", 4.038, 2.324, 20.663]]}}, "notes_on_the_results": {"doubts": ["Few or none of the search's random starts led straight to this form, so a lower one may well exist."]}, "run_times": ["r²SCAN relaxation between two leads, in our DFT code (70 atoms): 10 s on one H200.", "r²SCAN relaxation of a bicrystal and its third vector, in our DFT code, 2 runs (168 atoms): 56 to 145 s each on 32 vCPUs (AMD EPYC 9755).", "r²SCAN relaxation between two leads, in our DFT code (210 atoms): 354 s on 32 vCPUs (Intel Xeon).", "r²SCAN transmission in our DFT code, 2 runs (103 to 306 atoms): 61 to 394 s each on one H100.", "PBEsol transmission in our DFT code, 2 runs (103 to 306 atoms): 68 to 343 s each on one H100.", "LAK transmission in our DFT code, 2 runs (103 to 306 atoms): 72 to 373 s each on one H100.", "r²SCAN transmission in our DFT code (102 atoms): 524 s on 32 vCPUs (AMD EPYC 9755).", "PBEsol transmission in our DFT code (102 atoms): 582 s on 32 vCPUs (Intel Xeon).", "LAK transmission in our DFT code (102 atoms): 718 s on 32 vCPUs (Intel Xeon).", "r²SCAN relaxation of a bicrystal and its third vector, in our DFT code, 2 runs (56 atoms): 34 to 115 s each on 16 vCPUs (AMD EPYC 9755, Intel Xeon 6975P-C).", "r²SCAN relaxation between two leads, in our DFT code (71 atoms): 12 s on one H100."]}